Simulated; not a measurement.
{"material": "amorphous LaAlO₃", "defect": "interstitial Cu", "method": "These results are calculated by density functional theory, in the hybrid HSE06 unless a key names another functional. The film is modelled by 6 periodic cells, with no surface, which were chosen from 8 for a low energy and a wide gap. First the learned potential PET-MAD-S 1.6 quenched them from the melt at about 60 K/ps, with springs to keep hot anions from pairing. r²SCAN then aged each by keeping whichever of over 100 local disturbances lowered it, and r²SCAN+rVV10 relaxed it to zero stress. Plain r²SCAN then relaxed its atoms once more. Each site is a random hollow of a cell. The film only relaxes about the defect, and isn't melted or annealed with it, so an impurity that was there during growth may be bonded otherwise. The search can move the defect by a bond or more, and to another place at each charge. Our plane-wave PAW DFT code relaxed each charge at fixed volume and spin, first in r²SCAN (500 eV) from distorted starts and from the neighbouring charges' structures, and then in HSE06 (450 eV) from the best of those, at the k-point (¼, ¼, ¼), with Γ too for the band edges. Spin–orbit coupling and zero-point motion are left out. Charged cells have Kumagai and Oba's correction, and vertical levels that of Gake et al., both in our own code, with the film's dielectric constants from perturbation theory in r²SCAN, at Γ in one to three of its cells.", "known_error": "In our tests, mostly on vacancies, H and main-group guests in oxides and nitrides, a site's thermodynamic level in HSE06 moved by 0.05 eV in VASP at the same structures (root mean square), by 0.2 in a cell four times as large, and by 0.2 with 60% more starts, which moved a mean of six sites by 0.1. Most hardly moved, and a few by 1 eV or more. Those starts moved HSE06's vertical levels by 0.4 eV, and formation energies in both HSE06 and r²SCAN by 0.2, apart from two sites in Si₃N₄. Where we compared them, HSE06's gaps of such cells lay from about 1.5 eV under measured ones (SiO₂ and AlN) to about 1 over (Nb₂O₅), so whether a level near an edge is in a real film's gap isn't settled.", "check_against_measurements": "In HSE06, eleven vertical levels in amorphous oxides were 0.9 eV from measured absorption, photoemission and detrapping energies (root mean square), which misses our bar of 0.6, though an absorption also has the attraction that these leave out. The error in a change was 1.2 eV, against 2.1 for predicting none. HSE06's thermodynamic levels in two silicate glasses failed against redox potentials in melts: under 80% of pairs were in order, and changes were worse than predicting none. A melt compensates each charge and these cells don't, and the errors follow the defect's charge, by about 1 eV for each unit.", "definitions": "A level is the Fermi level at which two relaxed charges are equal in energy, whatever barrier lies between them. A vertical level keeps the atoms of its first charge, and has no attraction between electron and hole. Each method's edges are its own highest filled and lowest empty levels of the same cell with nothing added. They can be tail states, and they and the film's own traps can lie on the miscoordinated atoms that a fast quench leaves. U is the level at which a charge gains an electron less that at which it loses one. It is given only at sites where every carrier is on or beside the defect, and the spin on the Cu changes in both steps with no bond between anions made or broken, so its mean needn't be the difference of the mean levels. A carrier counts as spread if under about half of it lies in a sphere of 15 atoms' volume. So small a cell can't hold a shallow, hydrogen-like state. A state with no unpaired electron is spin-restricted. Each method has its own state of each charge, which is the lowest that it found, except that one with a spread carrier has to be 0.7 eV lower to count, and one with a carrier trapped elsewhere 0.5 eV. Charges that weren't tried can be lower, as the film itself can trap further carriers. A bond is any contact within 0.45 Å of the covalent radii's sum that no third atom bridges at over 80°. Formation energies have the Fermi level at the method's own valence edge, and exchange atoms with fcc Cu. They leave out what the glass itself gained, where undoing the defect shows a gain. If the Cu held all the change, its formal valence would be the charge. An atom's spin or share is that in its Voronoi cell.", "charges_tried": ["+3", "+2", "+1", "0", "−1"], "site": "1 of 6", "place_angstrom": [9.04, 10.47, 4.19], "the_host_cells_atoms_by_number_of_bonds_in_r2scan": {"Al": {"4": 18, "5": 3}, "La": {"6": 6, "7": 9, "8": 5, "9": 1}, "O": {"3": 19, "4": 42, "5": 2}}, "structure_before_relaxing_made_from_the_r2scan_host": {"lattice_angstrom": [[11.308, -0.097, 0.206], [-0.097, 11.416, 0.007], [0.204, 0.007, 11.607]], "positions_angstrom": {"Al1": [1.47, 2.74, 6.25], "Al2": [2.61, 8.55, 4.9], "Al3": [5.11, 5.37, 9.05], "Al4": [10.72, 0.56, 5.37], "Al5": [3.9, 3.0, 1.41], "Al6": [9.84, 9.94, 7.42], "Al7": [2.59, 4.5, 3.79], "Al8": [10.85, 7.65, 5.43], "Al9": [9.4, 4.23, 0.49], "Al10": [3.88, 0.74, 11.05], "Al11": [4.68, 2.21, 4.29], "Al12": [1.26, 10.45, 0.66], "Al13": [3.54, 9.13, 10.35], "Al14": [1.08, 6.88, 10.67], "Al15": [7.06, 7.38, 7.76], "Al16": [10.46, 9.15, 10.4], "Al17": [0.74, 9.8, 3.15], "Al18": [0.61, 4.41, 1.35], "Al19": [4.67, 7.02, 3.39], "Al20": [3.34, 0.16, 5.91], "Al21": [7.64, 9.97, 2.11], "La22": [6.93, 4.98, 2.39], "La23": [7.05, 3.17, 10.75], "La24": [7.0, 4.27, 6.32], "La25": [4.63, 10.68, 2.52], "La26": [1.61, 1.46, 2.86], "La27": [2.09, 5.69, 7.29], "La28": [3.55, 5.96, 0.56], "La29": [10.14, 7.19, 1.77], "La30": [7.06, 10.79, 10.01], "La31": [7.03, 7.64, 11.42], "La32": [4.37, 8.85, 7.37], "La33": [9.77, 5.81, 8.59], "La34": [1.37, 3.31, 9.9], "La35": [1.24, 11.2, 8.58], "La36": [10.24, 0.76, 11.65], "La37": [6.98, 11.3, 6.13], "La38": [7.73, 7.98, 4.71], "La39": [4.73, 2.14, 8.08], "La40": [10.33, 4.53, 4.85], "La41": [9.42, 1.89, 8.11], "La42": [8.16, 1.67, 3.16], "O43": [8.83, -0.09, 1.9], "O44": [5.46, 1.11, 10.31], "O45": [1.05, 4.07, 3.05], "O46": [3.28, 5.95, 3.18], "O47": [8.37, 1.33, 10.23], "O48": [6.22, 4.05, 8.69], "O49": [2.42, 3.74, 0.78], "O50": [3.03, 7.37, 6.08], "O51": [0.83, 0.72, 0.96], "O52": [9.27, 3.98, 6.99], "O53": [4.03, 8.61, 3.82], "O54": [9.3, 4.18, 10.26], "O55": [8.14, 8.28, 2.21], "O56": [8.94, 9.78, 10.97], "O57": [5.25, 9.03, 9.96], "O58": [11.01, 3.25, 0.4], "O59": [10.76, 9.21, 8.68], "O60": [0.01, 11.2, 3.86], "O61": [0.2, 9.25, 1.59], "O62": [5.29, 3.91, 0.98], "O63": [2.28, 4.11, 5.46], "O64": [8.03, 6.43, 6.65], "O65": [5.95, 1.5, 3.35], "O66": [5.06, 2.96, 5.77], "O67": [0.86, 5.82, 9.3], "O68": [6.89, 10.2, 3.76], "O69": [5.47, 5.98, 10.64], "O70": [3.55, 4.52, 8.88], "O71": [0.3, 2.2, 5.05], "O72": [9.04, 0.99, 5.26], "O73": [10.21, 4.85, 2.09], "O74": [9.87, 6.86, 4.19], "O75": [2.8, 9.53, 8.83], "O76": [7.05, 1.78, 7.45], "O77": [2.47, 1.4, 6.81], "O78": [3.68, 3.2, 3.19], "O79": [5.31, 6.98, 1.72], "O80": [2.21, 10.49, 2.44], "O81": [11.23, 1.38, 9.61], "O82": [0.78, 3.56, 7.61], "O83": [0.45, 10.33, 10.75], "O84": [5.43, 6.63, 7.86], "O85": [3.59, 0.8, 4.32], "O86": [8.13, 3.95, 4.2], "O87": [8.21, 5.77, 0.66], "O88": [6.28, 10.05, 0.96], "O89": [6.06, 6.34, 4.24], "O90": [0.99, 5.96, 0.57], "O91": [4.71, 11.34, 6.86], "O92": [3.79, 1.29, 1.13], "O93": [8.23, 3.04, 1.16], "O94": [2.86, 1.42, 9.79], "O95": [11.26, 6.31, 6.47], "O96": [3.17, 10.48, 11.45], "O97": [10.81, 7.54, 10.97], "O98": [0.94, 8.45, 4.29], "O99": [9.76, 8.92, 5.99], "O100": [7.98, 7.35, 9.24], "O101": [2.65, 7.69, 10.85], "O102": [6.69, 8.86, 6.8], "O103": [10.95, -0.05, 6.99], "O104": [2.56, 10.01, 5.87], "O105": [8.41, 10.8, 7.94], "Cu106": [9.04, 10.47, 4.19]}}, "gap_in_hse06_ev": 5.22, "gap_in_r2scan_ev": 4.06, "levels": [{"charges": "+3/+2", "above_valence_edge_in_hse06_ev": 0.28, "below_conduction_edge_in_hse06_ev": 4.94, "above_valence_edge_in_r2scan_ev": -0.25}, {"charges": "+2/+1", "above_valence_edge_in_hse06_ev": 1.62, "below_conduction_edge_in_hse06_ev": 3.59, "above_valence_edge_in_r2scan_ev": 0.93}, {"charges": "+1/0", "above_valence_edge_in_hse06_ev": 4.27, "below_conduction_edge_in_hse06_ev": 0.95, "above_valence_edge_in_r2scan_ev": 3.41}, {"charges": "0/−1", "above_valence_edge_in_hse06_ev": 4.14, "below_conduction_edge_in_hse06_ev": 1.08, "above_valence_edge_in_r2scan_ev": 3.15}, {"charges": "+1/−1", "above_valence_edge_in_hse06_ev": 4.2, "below_conduction_edge_in_hse06_ev": 1.01, "above_valence_edge_in_r2scan_ev": 3.28}], "vertical_levels": [{"from_charge": "+3", "to_charge": "+2", "above_valence_edge_in_hse06_ev": 1.63, "below_conduction_edge_in_hse06_ev": 3.59}, {"from_charge": "+2", "to_charge": "+1", "above_valence_edge_in_hse06_ev": 3.26, "below_conduction_edge_in_hse06_ev": 1.96}, {"from_charge": "+1", "to_charge": "+2", "above_valence_edge_in_hse06_ev": -0.08, "below_conduction_edge_in_hse06_ev": 5.3, "notes_on_hse06": ["Here it lies within the valence band."]}, {"from_charge": "−1", "to_charge": "0", "above_valence_edge_in_hse06_ev": 1.0, "below_conduction_edge_in_hse06_ev": 4.21}], "u_by_charge_in_hse06_ev": {"+2": 1.35, "+1": 2.65, "0": -0.13}, "states_in_hse06": [{"charge": "+3", "unpaired_electrons": 0, "carriers": "on or beside the defect", "lowest_of_the_charges_tried_at_fermi_levels": "below 0.28 eV", "formation_energy_in_r2scan_ev": -1.35, "correction_included_in_hse06_ev": 1.45, "bonds_of_the_added_Cu": "O at 1.80, O at 1.85, O at 1.87, O at 2.00, O at 2.33 Å", "other_minima": [{"uncorrected_energy_over_this_in_hse06_ev": -0.33, "unpaired_electrons": 2, "carriers": "some trapped elsewhere in the film"}, {"uncorrected_energy_over_this_in_hse06_ev": 0.15, "unpaired_electrons": 0}], "unpaired_electrons_tried_in_either_method": [0, 2], "starts": {"HSE06": 3, "r²SCAN": 23}, "largest_force_ev_per_angstrom": 0.028, "relaxed_positions_of_atoms_that_moved_over_0.15_angstrom": {"Al4": [10.78, 0.42, 5.36], "Al9": [9.38, 4.38, 0.5], "Al16": [10.48, 9.18, 10.54], "Al21": [8.1, 10.05, 1.34], "La31": [6.87, 7.54, 11.27], "La36": [10.37, 1.1, 11.65], "La38": [7.74, 7.87, 4.87], "La42": [7.99, 1.85, 3.07], "O43": [8.82, 0.18, 1.78], "O54": [9.17, 4.34, 10.32], "O55": [8.82, 9.03, 2.64], "O56": [8.94, 9.62, 11.33], "O59": [10.65, 9.3, 8.82], "O60": [-0.32, 10.89, 3.77], "O61": [0.39, 9.17, 1.5], "O65": [5.86, 1.3, 3.35], "O68": [7.28, 10.22, 4.12], "O71": [0.33, 2.02, 5.0], "O72": [9.08, 0.56, 4.89], "O76": [7.2, 1.86, 7.32], "O83": [0.39, 10.47, 10.8], "O87": [8.24, 6.03, 0.84], "O93": [8.2, 3.2, 1.15], "Cu106": [9.03, 10.46, 3.8]}}, {"charge": "+2", "unpaired_electrons": 1, "carriers": "on or beside the defect", "lowest_of_the_charges_tried_at_fermi_levels": "above 0.28 eV and below 1.62 eV", "formation_energy_in_r2scan_ev": -1.6, "correction_included_in_hse06_ev": 0.73, "bonds_of_the_added_Cu": "O at 1.85, O at 1.95, O at 1.96, O at 2.26 Å", "atoms_with_most_spin": [{"atom": "Cu106", "spin": 0.69}, {"atom": "O68", "spin": 0.12, "from_the_added_atom_angstrom": 1.9, "bonds": "Cu at 1.85, La at 2.35, La at 2.42, La at 3.16 Å"}], "unpaired_electrons_tried_in_either_method": [1], "starts": {"HSE06": 1, "r²SCAN": 20}, "largest_force_ev_per_angstrom": 0.017, "relaxed_positions_of_atoms_that_moved_over_0.15_angstrom": {"Al21": [8.0, 9.9, 1.32], "La24": [6.93, 4.43, 6.27], "La30": [6.96, 10.92, 9.94], "La31": [6.94, 7.55, 11.3], "La36": [10.32, 1.01, 11.71], "La37": [6.96, 11.29, 6.28], "La42": [8.01, 1.77, 3.14], "O43": [8.98, -0.15, 2.03], "O47": [8.38, 1.29, 10.39], "O56": [8.9, 9.74, 11.24], "O60": [-0.2, 11.08, 3.89], "O65": [5.87, 1.3, 3.24], "O66": [5.35, 2.71, 5.74], "O68": [7.41, 10.23, 4.15], "O76": [6.98, 1.49, 7.95], "O83": [0.38, 10.45, 10.83], "O88": [6.33, 10.19, 0.88], "Cu106": [9.2, 10.6, 3.84]}}, {"charge": "+1", "unpaired_electrons": 0, "carriers": "on or beside the defect", "lowest_of_the_charges_tried_at_fermi_levels": "above 1.62 eV and below 4.20 eV", "formation_energy_in_r2scan_ev": -0.67, "correction_included_in_hse06_ev": 0.29, "bonds_of_the_added_Cu": "O at 1.83, O at 1.90, O at 2.39 Å", "other_minima": [{"uncorrected_energy_over_this_in_hse06_ev": 0.08, "unpaired_electrons": 0}], "unpaired_electrons_tried_in_either_method": [0, 2], "starts": {"HSE06": 2, "r²SCAN": 21}, "largest_force_ev_per_angstrom": 0.025, "relaxed_positions_of_atoms_that_moved_over_0.15_angstrom": {"Al17": [0.93, 9.71, 3.22], "La36": [10.22, 1.06, 11.62], "O43": [8.7, -0.13, 1.77], "O51": [0.66, 0.73, 1.13], "O56": [8.76, 9.57, 10.98], "O60": [0.07, 11.07, 3.97], "O65": [5.93, 1.44, 3.49], "O83": [0.28, 10.44, 10.85], "Cu106": [10.1, 10.94, 2.77]}}, {"charge": "0", "unpaired_electrons": 1, "carriers": "on or beside the defect", "formation_energy_in_r2scan_ev": 2.73, "bonds_of_the_added_Cu": "O at 1.84, O at 1.90 Å", "atoms_with_most_spin": [{"atom": "La42", "spin": 0.17, "from_the_added_atom_angstrom": 3.0, "bonds": "O at 2.27, O at 2.40, O at 2.41, O at 2.41, O at 2.42 Å"}, {"atom": "Cu106", "spin": 0.17}, {"atom": "La26", "spin": 0.15, "from_the_added_atom_angstrom": 3.3, "bonds": "O at 2.19, O at 2.55, O at 2.59, O at 2.60, O at 2.60, O at 2.63, O at 2.73, O at 2.89, O at 3.18 Å"}], "other_minima": [{"uncorrected_energy_over_this_in_hse06_ev": 0.25, "unpaired_electrons": 1}], "unpaired_electrons_tried_in_either_method": [1], "starts": {"HSE06": 2, "r²SCAN": 25}, "largest_force_ev_per_angstrom": 0.024, "relaxed_positions_of_atoms_that_moved_over_0.15_angstrom": {"Al17": [0.91, 9.72, 3.21], "Al21": [7.52, 9.88, 2.1], "La36": [10.28, 1.08, 11.7], "O43": [8.68, -0.17, 1.77], "O56": [8.76, 9.51, 10.97], "O58": [11.04, 3.39, 0.32], "O60": [0.08, 11.06, 4.0], "O65": [5.91, 1.4, 3.53], "O83": [0.3, 10.41, 10.84], "O100": [7.99, 7.21, 9.18], "Cu106": [10.06, 11.03, 2.84]}}, {"charge": "−1", "unpaired_electrons": 0, "carriers": "on or beside the defect", "lowest_of_the_charges_tried_at_fermi_levels": "above 4.20 eV", "formation_energy_in_r2scan_ev": 5.88, "correction_included_in_hse06_ev": -0.07, "bonds_of_the_added_Cu": "O at 1.94, O at 2.15, Al at 2.33, Al at 2.36 Å", "other_minima": [{"uncorrected_energy_over_this_in_hse06_ev": 0.17, "unpaired_electrons": 0}], "unpaired_electrons_tried_in_either_method": [0], "starts": {"HSE06": 2, "r²SCAN": 22}, "largest_force_ev_per_angstrom": 0.018, "relaxed_positions_of_atoms_that_moved_over_0.15_angstrom": {"Al21": [7.54, 9.87, 2.16], "La24": [7.04, 4.13, 6.33], "La26": [1.45, 1.59, 2.78], "La36": [10.35, 1.04, 11.84], "La40": [10.34, 4.45, 4.7], "O43": [8.82, -0.28, 1.93], "O51": [1.02, 0.77, 0.75], "O56": [8.78, 9.5, 10.98], "O58": [11.02, 3.42, 0.28], "O60": [-0.93, 13.3, 2.54], "O61": [0.39, 9.14, 1.56], "O65": [5.92, 1.37, 3.54], "O80": [2.13, 10.62, 2.54], "O85": [3.46, 0.87, 4.37], "O99": [9.76, 8.8, 6.08], "Cu106": [10.2, 11.1, 3.19]}}]}